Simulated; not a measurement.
{"formula": "SrGaBrCl2", "space_group": "P2_1/m", "property": "band gap", "method": {"name": "HSE06, without phonons or spin–orbit coupling, but for the values that name the coupling", "program": "dft"}, "notes": ["HSE06's band edges were sought on its k-mesh, at points where the ground state's bands lie at or near their edges, and where its own levels pointed to a narrower gap. So a place that symmetry doesn't fix is usually taken from those bands, and is only rough.", "Coordinates of k are in the reciprocal axes of the conventional cell."], "values": {"band_gap_eV": 4.24, "gap_type": "indirect", "valence_top_at": "Γ", "conduction_bottom_at": "zone-boundary point k = (0.5, 0, 0)", "least_direct_gap_eV": 4.5, "least_direct_gap_at": "near k = (0.43, 0, −0.05)", "band_gap_with_spin_orbit_eV": 4.23}, "structure": {"cell": {"a": 7.724, "b": 4.601, "c": 9.401, "beta": 103.2}, "sites": [["Sr", "2e", 0.2457, 0.25, 0.4346], ["Ga", "2e", 0.7609, 0.25, 0.0103], ["Br", "2e", 0.8346, 0.25, 0.3669], ["Cl", "2e", 0.1221, 0.25, 0.1129], ["Cl", "2e", 0.577, 0.25, 0.6611]], "relaxed_in": "r²SCAN+rVV10", "starting_structure": "a calculated one from the Alexandria database"}, "ground_state": {"method": "r²SCAN+rVV10", "program": "dft", "energy_above_hull_meV_per_atom": 146, "band_gap_eV": 3.63, "magnetic_order": "none"}, "notes_on_the_results": {"notes": ["The gap with spin–orbit coupling is HSE06's, less the 0.01 eV that the coupling takes from the gap in r²SCAN on this structure."], "on_the_method": {"known_error": "In our tests on ten ionic halides to which it gave 4 to 6 eV, HSE06 was 1.1 to 2.6 eV narrower than the measured band gap."}}, "run_times": {"this_property": ["HSE06 single point with band energies (10 atoms, 18 k-points, bands at 8 k-points): 23 s on 16 vCPUs (Intel Xeon).", "r²SCAN single point, 2 runs (10 atoms): 14 s (32 k-points) and 26 s (120 k-points) on 4 vCPUs (Intel Xeon).", "r²SCAN single point with band energies (10 atoms, 32 k-points, bands at 88 k-points): 8 s on 16 vCPUs (Intel Xeon).", "r²SCAN single point with band energies, 2 runs (10 atoms, 32 k-points): 14 s (bands at 20 k-points) and 20 s (bands at 22 k-points) on 4 vCPUs (Intel Xeon).", "r²SCAN+SOC single point with band energies (10 atoms, 32 k-points, with a search for the band edges over many further k-points): 11 s on 16 vCPUs (Intel Xeon).", "Together these used 16 vCPU-minutes.", "Of these, the runs added for a study of the band edges with spin–orbit coupling (methods run: r²SCAN, r²SCAN+SOC) used 10 vCPU-minutes.", "A calculation may also rest on runs that weren't added for it."]}}